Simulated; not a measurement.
{"formula": "Sr3Nb2O8", "space_group": "R-3m", "property": "Seebeck coefficient against doping and temperature", "of": {"carriers": "electrons"}, "method": {"name": "Boltzmann equation at a constant relaxation time, on HSE06's bands with spin–orbit coupling, as our own script fitted them to its levels and r²SCAN's", "program": "The DFT code and BoltzTraP2 26.3.1", "known_error": "In our only tests with gaps over 1 eV in r²SCAN, on three oxides and TiCoSb, whose gaps reach 2.2 eV, it fell short of all 14 measured coefficients, typically by a third."}, "notes": ["BoltzTraP2 interpolated the bands from 123 k-points that symmetry leaves distinct, and misses further points near the edges by about 2 meV.", "Each mass is that of one parabolic band with as many electrons and the same conductivity or Seebeck coefficient.", "The values without an axis are for grains of all orientations side by side.", "While one sign of carrier conducts, the coefficient depends on how the relaxation time changes with energy, and not on its length. The second set of values has scattering in proportion to the density of states, which in doped crystals missed measurements by more, nearly always falling short, and sometimes had the wrong sign.", "Doping only moves the Fermi level in the static crystal's bands, which is crude at 10²¹ per cm³. Phonon drag and polarons are left out, and whether the crystal can be so doped or so heated isn't calculated.", "The remaining notes are on the crystal's structure and ground state.", "In a wide-gap oxide of Ti, V, Nb, Ta, Mo or W, the gap in r²SCAN is typically 0 to 15% below the measured edge of absorption, by our tests."], "caution": "Some of these results are doubtful; see the notes after them.", "values": {"net_doping_per_cm3": [1e+18, 1e+19, 1e+20, 1e+21], "seebeck_coefficient_microvolt_per_K": {"300 K": [-389, -200, -60, null], "600 K": [-479, -284, -117, null], "900 K": [-536, -339, -160, null]}, "seebeck_coefficient_with_scattering_by_density_of_states_microvolt_per_K": {"300 K": [-340, -158, -34, null], "600 K": [-430, -237, -80, null], "900 K": [-484, -288, -116, null]}, "seebeck_coefficient_by_axis_microvolt_per_K": {"a": {"300 K": [-389, -200, -61, null], "600 K": [-480, -285, -117, null], "900 K": [-536, -340, -160, null]}, "c": {"300 K": [-388, -199, -59, null], "600 K": [-478, -283, -116, null], "900 K": [-535, -339, -160, null]}}, "conductivity_over_relaxation_time_1e18_per_ohm_m_s": {"300 K": [0.063, 0.63, 5.9, null], "600 K": [0.061, 0.61, 5.8, null], "900 K": [0.059, 0.59, 5.7, null]}, "conductivity_over_relaxation_time_by_axis_1e18_per_ohm_m_s": {"a": {"300 K": [0.069, 0.69, 6.5, null], "600 K": [0.067, 0.67, 6.4, null], "900 K": [0.065, 0.65, 6.3, null]}, "c": {"300 K": [0.052, 0.51, 4.7, null], "600 K": [0.05, 0.49, 4.7, null], "900 K": [0.048, 0.48, 4.6, null]}}, "fermi_level_above_the_conduction_band_bottom_eV": {"300 K": [-0.05, 0.02, 0.17, null], "600 K": [-0.16, -0.03, 0.15, null], "900 K": [-0.29, -0.1, 0.13, null]}, "conductivity_mass_in_electron_masses": {"300 K": [0.45, 0.45, 0.48, null], "600 K": [0.46, 0.46, 0.48, null], "900 K": [0.48, 0.48, 0.49, null]}, "seebeck_mass_in_electron_masses": {"300 K": [0.44, 0.44, 0.44, null], "600 K": [0.45, 0.45, 0.47, null], "900 K": [0.46, 0.46, 0.48, null]}, "highest_power_factor_over_relaxation_time_1e10_W_per_m_K2_s": {"300 K": 2.8, "600 K": 8.0, "900 K": 15}, "doping_at_that_power_factor_per_cm3": {"300 K": 2e+19, "600 K": 2e+20, "900 K": 2e+20}, "seebeck_coefficient_at_that_power_factor_microvolt_per_K": {"300 K": -138, "600 K": -89, "900 K": -122}, "with_a_coefficient_of_at_least_100_microvolt_per_K": {"highest_power_factor_over_relaxation_time_1e10_W_per_m_K2_s": {"600 K": 8.0}, "doping_at_that_power_factor_per_cm3": {"600 K": 1e+20}, "seebeck_coefficient_at_that_power_factor_microvolt_per_K": {"600 K": -101}}, "gap_of_these_bands_eV": 5.82}, "structure": {"cell": {"a": 5.927, "c": 20.098}, "sites": [["Sr", "3a", 0, 0, 0], ["Sr", "6c", 0, 0, 0.1945], ["Nb", "6c", 0, 0, 0.404], ["O", "6c", 0, 0, 0.3131], ["O", "18h", 0.1629, 0.8371, 0.1008]], "relaxed_in": "r²SCAN", "starting_structure": "a calculated one from the Alexandria database"}, "ground_state": {"method": "r²SCAN", "program": "dft", "energy_above_hull_meV_per_atom": 62, "magnetic_order": "none"}, "notes_on_the_results": {"notes": ["The bands are r²SCAN's, corrected by a fit to HSE06's own levels at 35 k-points. Near the edges the fit misses a point that is left out of it by about 3 meV, on average.", "The bands have a gap of 5.82 eV, against a gap of 4.96 eV in r²SCAN with spin–orbit coupling.", "Within 0.3 eV of their bottom, the conduction bands have minima at Γ (one valley).", "A null Seebeck coefficient at one doping is where the Fermi level would lie over 0.5 eV beyond the gap, which wasn't calculated.", "The highest power factor is sought among the dopings of 10¹⁷ to 10²¹ per cm³ that give the coefficient the carriers' own sign, and leave the Fermi level within 0.5 eV of the gap. At 600 K its coefficient is under 100 μV/K in size, so the carriers' own conduction of heat would leave a poor thermoelectric."]}, "run_times": {"this_property": ["r²SCAN+SOC single point with band energies, 5 runs (13 atoms, 4×4×4 k-mesh): from 8 s (bands at 28 k-points) to 25 s (bands at 107 k-points) on 16 vCPUs (AMD EPYC), summing to 60 s.", "Gaussian-process model of a hybrid's correction to the bands, 3 runs: 1 to 2 s each on 4 vCPUs (AMD EPYC), summing to 5 s.", "HSE06+SOC single point with band energies, 2 runs (13 atoms, 25 k-points, light settings): 80 s (bands at 12 k-points) and 2.0 min (bands at 18 k-points) on 16 vCPUs (AMD EPYC).", "BoltzTraP2, band interpolation and Boltzmann transport (13 atoms, 16 bands, 123 irreducible k-points): 6 s on 4 vCPUs (AMD EPYC).", "BoltzTraP2, band interpolation and search for valleys (13 atoms, 16 bands, 123 irreducible k-points): 3 s on 4 vCPUs (AMD EPYC).", "Together these used 71 vCPU-minutes."]}}